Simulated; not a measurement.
{"formula": "Ag2Mn3S6", "space_group": "C2/m", "property": "lattice thermal conductivity", "of": {"temperature_K": 600}, "method": {"name": "the phonons' Boltzmann equation with three-phonon, four-phonon and isotope scattering but none by electrons or spins, and wave-like tunnelling between branches, on forces from r²SCAN", "program": "The DFT code, phono3py 4.13 and FourPhonon 1.3, with our own scripts for the force constants", "known_error": "In our tests near 300 K, some in PBEsol, crystals that were too anharmonic for this method or had imaginary modes came out at 0.3 to 4 times the measured value."}, "notes": ["The crystal is taken as perfectly ordered, and any mixing of its elements on one kind of site, as in a solid solution, would usually lower the conductivity, and greatly if their masses differ widely.", "An element's sites are numbered in the order in which the structure lists them.", "The supercells' electrons are smeared by 0.2 eV, which weakens any anomaly that comes from the Fermi surface.", "Wavevectors q are in the reciprocal axes of the conventional cell.", "The remaining notes are on the crystal's structure and ground state.", "Without a U, r²SCAN can turn an insulating sulfide or selenide with moments into a metal, as r²SCAN did GaV₄S₈ in our tests, though most such metals had no gap in HSE06 either.", "r²SCAN can give a metal moments that are too large, or that the real one lacks, and can choose the wrong order."], "caution": "Some of these results are doubtful; see the notes after them.", "values": {"conductivity_W_per_m_K": null}, "structure": {"cell": {"a": 6.22, "b": 10.388, "c": 6.614, "beta": 104.54}, "sites": [["Ag", "4g", 0, 0.1653, 0], ["Mn", "2c", 0, 0, 0.5], ["Mn", "4h", 0, 0.3322, 0.5], ["S", "4i", 0.2775, 0, 0.3038], ["S", "8j", 0.2048, 0.1673, 0.7162]], "relaxed_in": "r²SCAN", "starting_structure": "a calculated one from the Alexandria database"}, "ground_state": {"method": "r²SCAN", "program": "dft", "energy_above_hull_meV_per_atom": 14, "magnetic_order": "ferromagnetic"}, "notes_on_the_results": {"notes": ["The conductivity isn't settled, since in displacements as large as thermal motion's at 600 K the cubic forces are 31.5% of the harmonic ones, and we trust force constants of the lattice at rest only up to 30%. The fitted force constants give no imaginary phonon.", "Its phonons' widths are on average 16.6% of their frequencies, counting none as over 100%, where we trust this perturbation theory only up to 8%. Without four-phonon scattering, whose calculated rates are unsure once they are so high, the mean width would be 7.9%. The solution itself came to 0.71 W/(m K), as a mean over directions. That and the figures below may be far off, and count as no values. In our tests, crystals that were too anharmonic mostly came out at 0.4 to 0.9 times their measured conductivities, but CuI at 4 times. The force constants were fitted to the forces in 128 randomly displaced supercells, without the long-range forces of Born charges, which need a gap.", "By direction, the solution came to 0.67 W/(m K) along a, 0.99 along b and 0.52 along c, and its principal values are 0.44, 0.70 and 0.99. The lowest lies 18° from the normal to a and b.", "The forces are those of the ferromagnetic state that was calculated, at 0 K. Heat that the spins carry is left out, and so is their scattering of phonons. That scattering would lower the lattice's part, above all where the spins are disordered. In r²SCAN the crystal has no gap, or one of under 0.1 eV. Heat that electrons carry, which is most of a good metal's, is left out, and so is their scattering of phonons. In our test, InAs, InSb and black phosphorus, whose calculated gaps are under 0.1 eV, came within 13% of their measured conductivities. Cu, TiC and θ-TaN came within 15% of the lattice's part in published calculations that have that scattering, but W was 4 times as high. Al was about 2 to 3.5 times as high as published even without it. TiN, HfN, TaC and NbC, which were checked for their high values, were 4 to 9 times as high as published lattice parts.", "The heat capacity is 2.16 MJ/(m³ K). In displacements as large as classical thermal motion's, the cubic forces are 32% of the harmonic ones. The strongest bonds set that figure, which says little of a loosely held atom. Over all the modes, most of which carry little heat, the phonons' widths are on average 16.6% of their frequencies, and would be 7.9% without four-phonon scattering. Four-phonon collisions make 39% of the scattering of those that carry the heat.", "Half of the heat is carried by phonons below 118 cm⁻¹, and nine tenths below 266, in a spectrum that reaches 335. Half is carried by free paths of over 0.58 nm, in modes that hold 9.0% of the heat capacity. Half is carried by phonons that are faster than 1.7 km/s, and half by those that live longer than 0.36 ps. These medians follow whichever modes still carry the heat, so more scattering can raise them. Those figures are of the mean over directions. In the worst one, half of the heat is carried by modes that hold 3.3% of the heat capacity, and the carriers' velocities have a median component that way of 0.99 km/s, and their lifetimes a median of 0.39 ps. In the best, those are 5.4%, 1.5 km/s and 0.34 ps.", "By frequency, in steps of 50 cm⁻¹ from zero, the shares of the heat are 19, 22, 25, 10, 11 and 8%, with 4% above 300. By branch, counted from the lowest at each wavevector, the first 6 carry 5, 7, 5, 3, 5 and 6%, and the other 27 together 69%.", "These are the 8 modes with the largest shares of the heat on this mesh of 810 wavevectors, each with its number of equivalent wavevectors, its frequency, speed and lifetime, and their joint share: branch 3 at q = (0, 0, 1/9), ×2, 25 cm⁻¹, 4.6 km/s, 1.9 ps, 1.1%; branch 1 at q = (1/9, 0, −1/9), ×2, 16 cm⁻¹, 2.1 km/s, 6.4 ps, 0.9%; branch 3 at q = (1/9, 0, 0), ×2, 23 cm⁻¹, 3.8 km/s, 2.0 ps, 0.9%; branch 2 at q = (0, 1/5, 0), ×2, 18 cm⁻¹, 2.7 km/s, 3.4 ps, 0.9%; branch 2 at q = (1/9, 0, 1/9), ×2, 22 cm⁻¹, 2.3 km/s, 6.0 ps, 0.7%; branch 2 at q = (1/9, 1/5, 1/9), ×4, 25 cm⁻¹, 2.5 km/s, 2.5 ps, 0.7%; branch 1 at q = (1/9, 0, 0), ×2, 11 cm⁻¹, 1.9 km/s, 6.0 ps, 0.6%; branch 2 at q = (1/9, 1/5, 0), ×4, 21 cm⁻¹, 2.1 km/s, 2.3 ps, 0.5%. The modes nearest Γ also stand for the longer waves that the mesh misses, so their shares, and those of the lowest frequencies, depend on the mesh. The four-phonon rates are sampled at random, so the lifetime and share of a mode that is scattered mostly that way can be far off.", "It would be 38% higher without four-phonon scattering, the same with one isotope of each element, and the same by relaxation times, which treat every collision as resisting the flow. Tunnelling between modes gives 59% of it, or 0.42 W/(m K), which is left out of the shares of the heat above. In grains of 100 nm, whose walls scatter every phonon, it is 0.70 W/(m K), or 99% as much. That includes 0.42 W/(m K) of tunnelling, which was calculated again with the walls' scattering added to the modes' widths. Of the heat in those grains, tunnelling aside, half is carried below 119 cm⁻¹ and nine tenths below 267, and the lowest three branches carry 17%. With tunnelling, the conductivity within such a grain is 0.67 W/(m K) along a, 0.98 along b and 0.51 along c. Tunnelling isn't calculated again for the mean values without four-phonon scattering and with one isotope of each element, but is held at 0.42 W/(m K).", "By the fitted force constants, the lowest optical mode at Γ is 39 cm⁻¹, moving the atoms mostly along b, with 62% of its kinetic energy on Ag, 20% on S (12% on S2) and 18% on Mn (13% on Mn2); and the lowest mode of the waves that double the cell, at q = (0, 0, 1/2), is 22 cm⁻¹, moving the atoms mostly along b, with 52% of its kinetic energy on S (33% on S2 and 19% on S1) and 44% on Mn (29% on Mn2 and 15% on Mn1). Under 40 cm⁻¹ the fit can be off by tens of cm⁻¹, and can hide a weak instability. A mode can be low because its atoms are heavy, so these shares needn't show which atom is held most loosely.", "At 600 K its phonons are strongly damped. Heat then also shifts their frequencies, which is left out, and can change the value by a third or more.", "A separate calculation of its harmonic spectrum, by frozen waves, found no imaginary mode at its own wavevectors."]}, "run_times": {"this_property": ["Drawing of randomly displaced supercells: 2 s on 4 vCPUs (AMD EPYC).", "r²SCAN single point, 132 runs (spin-polarised): from 17 s (33 atoms, 24 k-points) to 2.4 min (55 atoms, 72 k-points) on 16 vCPUs, summing to 1.9 h.", "phono3py and FourPhonon, phonon Boltzmann transport with three-phonon scattering and randomly sampled four-phonon processes, after a fit of force constants to given forces (11 atoms, 810 three-phonon q-points): 5.5 min on 16 vCPUs (Intel Xeon).", "Together these used 31 vCPU-hours."]}}